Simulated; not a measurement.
{"material": "amorphous Ge₄₃S₄₀Te₁₇", "nominal_atomic_percent": {"Ge": 43.0, "S": 40.0, "Te": 17.0}, "how_its_cells_were_made": "A learned potential (a NEP) cooled 6 melts of about 100 atoms (starting temperature 1200 K) at 0.7 K/ps, under 0.3 GPa, and another, PET-MAD, annealed them. VASP, in r²SCAN+rVV10 without spin, then relaxed each glass's atoms and volume at 0 K. The melts were cooled under a load, which was chosen to bring six trial glasses near their measured densities. So fast a quench leaves more disorder than a real glass has, and the composition may really crystallise or unmix.", "cell": "Number 3 of 6. One cell's values scatter about the glass's.", "atoms_in_the_cell": {"Ge": 43, "S": 40, "Te": 17}, "structure": {"method": "A learned potential's quench, last relaxed in r²SCAN+rVV10 by our DFT code.", "cubic_cell_side_angstrom": 13.903, "positions_angstrom": {"Ge": [[0.11, 1.08, 13.74], [3.43, 2.36, 11.89], [0.74, 6.52, 6.58], [0.57, 13.0, 5.95], [5.66, 1.42, 0.83], [12.4, 13.46, 3.14], [1.99, 8.24, 10.82], [9.86, 0.9, 8.45], [2.95, 11.56, 3.66], [5.06, 10.25, 11.62], [9.15, 13.49, 2.26], [0.45, 4.57, 0.63], [7.08, 4.06, 12.1], [7.31, 1.04, 4.08], [8.04, 12.57, 6.85], [13.84, 11.21, 9.09], [10.21, 7.61, 4.28], [9.57, 3.98, 7.33], [2.75, 11.65, 11.37], [4.03, 5.89, 6.46], [12.98, 8.69, 9.15], [10.93, 10.4, 2.23], [2.47, 5.24, 3.46], [4.11, 8.25, 3.55], [12.25, 7.2, 1.53], [12.43, 2.4, 11.23], [11.49, 7.38, 7.63], [2.39, 13.87, 2.56], [8.15, 1.12, 0.39], [9.57, 13.14, 10.39], [7.33, 10.4, 0.33], [12.62, 10.68, 12.49], [5.84, 2.24, 7.78], [4.86, 6.52, 10.65], [3.7, 8.0, 8.91], [2.75, 13.79, 8.67], [5.15, 8.5, 13.49], [5.91, 4.1, 3.33], [7.39, 7.46, 6.84], [10.84, 4.57, 13.7], [6.31, 10.69, 4.21], [1.03, 13.58, 11.71], [9.43, 4.1, 4.77]], "S": [[8.1, 10.72, 5.59], [10.97, 1.06, 2.43], [2.27, 11.53, 8.99], [4.4, 10.95, 5.34], [9.71, 0.06, 6.35], [11.86, 0.97, 12.94], [13.45, 0.68, 4.74], [11.26, 11.72, 4.0], [6.75, 11.56, 12.3], [1.28, 10.02, 12.12], [10.89, 4.15, 11.56], [0.05, 7.16, 10.5], [6.01, 5.6, 7.41], [8.18, 11.93, 8.97], [12.36, 3.75, 1.22], [9.33, 8.95, 2.73], [0.94, 6.57, 4.33], [2.35, 0.36, 6.53], [11.63, 6.15, 3.41], [2.21, 5.16, 7.59], [0.69, 8.6, 7.29], [8.46, 6.29, 4.85], [5.23, 1.77, 3.06], [0.47, 6.77, 0.92], [10.8, 6.83, 13.8], [6.3, 8.58, 3.39], [10.96, 8.82, 5.98], [1.07, 11.13, 4.93], [3.9, 4.17, 4.91], [1.26, 1.04, 9.88], [12.95, 12.56, 7.51], [7.26, 3.21, 5.11], [13.02, 12.45, 10.88], [12.83, 9.33, 1.83], [8.15, 2.57, 8.57], [3.8, 8.0, 5.78], [1.73, 3.55, 2.22], [3.93, 6.42, 2.27], [12.62, 5.58, 6.86], [2.78, 9.63, 2.44]], "Te": [[3.13, 6.75, 12.68], [7.03, 7.08, 12.08], [8.55, 3.8, 0.89], [3.67, 13.73, 0.16], [4.91, 3.76, 13.8], [11.7, 2.69, 8.11], [6.1, 12.13, 2.11], [5.09, 0.24, 9.72], [10.97, 9.54, 10.7], [5.51, 9.88, 9.08], [0.25, 12.55, 1.39], [4.79, 3.93, 10.12], [7.82, 1.15, 11.71], [0.94, 3.85, 12.11], [5.92, 13.88, 6.12], [9.25, 6.34, 8.66], [9.97, 11.66, 0.17]]}}, "density": {"method": "The volume that VASP's r²SCAN+rVV10 gave after the learned potential's quench.", "known_error": "It was about 4% under the measured density in 32 chalcogenide glasses and films.", "g_per_cm3": 4.06}, "thermal_conductivity": {"method": "Calculated by the harmonic theory of Allen and Feldman, in r²SCAN+rVV10 without spin, by our plane-wave PAW DFT code. That relaxed the cell's atoms again at its volume, to 0.003 eV/Å, and found its force constants by perturbation theory, at 300 eV and Γ. They were interpolated to 4×4×4 wavevectors, with the long-ranged forces of the Born charges. A mode's diffusivity sums its couplings to the others by the heat flux, and we gave that sum's delta function a Gaussian's standard deviation of 0.48 meV, which is four spacings of the lower half of the modes. The modes have Bose–Einstein statistics, and the structure is frozen at every temperature. Anharmonicity, the long free paths of sound waves, any electrons' heat and a film's interfaces are left out.", "known_error": "It usually reads low, and it failed its check on changes. For about 35 chalcogenide glasses and films at room temperature, it gave a median of about 0.75 of the measured value, and 0.6 to 1.15 for eight in ten. Most bulk selenides read about 0.7, as did Ge₂Sb₂Te₅, the best-measured film, while one laboratory's films and two Te-rich glasses mostly read high. It followed the changes among bulk Ge–Ga–Se glasses, but among like tellurides it did worse than assuming none. Other temperatures are unchecked, and many such glasses soften or crystallise below 600 K.", "at_300_k_w_per_m_k": 0.197, "along_x_y_and_z_at_300_k_w_per_m_k": [0.216, 0.191, 0.183], "by_temperature_w_per_m_k": {"100 K": 0.168, "150 K": 0.183, "200 K": 0.19, "250 K": 0.194, "300 K": 0.197, "400 K": 0.199, "500 K": 0.2, "600 K": 0.201}}, "dielectric_response": {"method": "Perturbation theory in r²SCAN+rVV10 by our DFT code, on one shifted k-point, with the ions' part from the harmonic modes at Γ. One soft mode can dominate that part in a cell.", "known_error": "These weren't checked against measurements, and defect levels in a quenched cell's gap can inflate them. In 99 chalcogenide cells the electronic constant was a median 6% above that of a method in VASP, and the static one 9%. In this cell, the program warned that the k-points may be too few for this response.", "electronic_dielectric_constant": 9.51, "static_dielectric_constant": 16.8, "mean_born_charges_e": {"Ge": 2.38, "S": -1.87, "Te": -1.63}}, "run_times": ["r²SCAN+rVV10 relaxation, perturbation theory with a field and Allen–Feldman sums in our DFT code (100 atoms): 748 s on 16 vCPUs (AMD EPYC)."]}